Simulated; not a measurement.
{"formula": "Eu2O(OH)2", "space_group": "P-3m1", "property": "magnetic ground state among collinear orders", "method": {"name": "r²SCAN+rVV10", "program": "dft", "known_error": "On compounds whose moments are Eu's in our tests, it told rightly whether a magnet has a net moment or is an antiferromagnet in 40 of 65, gave a net moment to 25 of the 51 antiferromagnets, and gave moments to all 6 that have no magnetic order. Its competing phases and elements may have used any of our builds. Put on one zero, their energies agreed within 0.13 meV per atom in nine of ten, but about one magnetic run in fifty ended in another state."}, "notes": ["The moments are spins alone, and a site's is that within a sphere whose radius is about 0.4 of its atom's shortest bond.", "A label such as O1 counts that element's sites, in the structure's order.", "The polarisation is averaged over about 0.1 eV.", "r²SCAN can make the volume of a compound of divalent Eu 5% too small.", "Going by its formulas, the lowest mixture of competing phases holds more trivalent Eu than the crystal does. r²SCAN binds that ion too weakly, and so puts the crystal too low against that mixture, by up to about 130 meV per atom."], "caution": "Some of these results are doubtful; see the notes after them.", "values": {"magnetic_order": "ferromagnetic", "kind_of_order_is_decided_in_this_method": false, "net_moment_μB_per_formula_unit": 14.0, "magnetisation_T": 1.73, "site_moments_μB": {"Eu": 6.66, "O1": -0.09}, "spin_polarisation_at_fermi_level_percent": 100, "whole_band_gap_of_the_insulating_spin_eV": 4.74, "list_of_orders": [{"order": "parallel spins", "energy_meV_per_magnetic_atom": 0}, {"order": "spins opposed in none of the Eu–Eu pairs at 3.54 Å, none at 5.08 Å and all at 5.71 Å", "energy_meV_per_magnetic_atom": 2.1}, {"order": "spins opposed in 1/6 of the Eu–Eu pairs at 3.54 Å, half at 5.08 Å and 1/3 at 5.71 Å", "energy_meV_per_magnetic_atom": 22}, {"order": "spins opposed in all of the Eu–Eu pairs at 3.54 Å, all at 5.08 Å and none at 5.71 Å", "energy_meV_per_magnetic_atom": 35}]}, "structure": {"cell": {"a": 3.652, "c": 8.146}, "sites": [["Eu", "2d", "1/3", "2/3", 0.1744], ["O", "1a", 0, 0, 0], ["O", "2d", "1/3", "2/3", 0.6676], ["H", "2d", "1/3", "2/3", 0.5492]], "relaxed_in": "r²SCAN+rVV10", "starting_structure": "a calculated one, made by putting other elements into a structure from the Materials Project or the Crystallography Open Database and relaxing it with the learned potential PET-OMat"}, "ground_state": {"method": "r²SCAN+rVV10", "program": "dft", "energy_above_hull_meV_per_atom": 98}, "notes_on_the_results": {"notes": ["By their coarse meshes of k-points, the list's energies can be several meV off.", "The crystal's relaxation moved far from the starting structure.", "The magnetic order is undecided, since the lowest states are too close to rank with confidence. One of them has opposed spins and no net moment, and the values are for another. The pairs that O bridges at over 140° are Eu–O–Eu at 5.08 Å (180°).", "This is the lowest state found from 15 collinear starts. The list's distances and energies, per Eu, are from rougher runs with fewer k-points, on the structure relaxed from parallel spins. With the two compared states relaxed and with the full k-points, the best other state lies 2.1 meV per Eu higher. The list leaves out further states, from +36 up.", "It is a half-metal, with its gap in the minority spin. r²SCAN puts europium's filled 4f states too high, which often closes a gap, and then makes its magnetic order and spin polarisation unreliable. In that functional the crystal's electrons nearly fill whole bands, so the real one may well be a semiconductor.", "r²SCAN+rVV10 can choose the wrong magnetic order in a metal."]}}